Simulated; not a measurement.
{"formula": "Sr2MnBr6", "space_group": "P2_1/c", "property": "effective masses", "method": {"name": "r²SCAN+U+rVV10 without spin–orbit coupling or phonons, as the bare bands' conductivity masses, averaged over each edge's carriers at 300 K", "program": "The DFT code and BoltzTraP2 26.3.1"}, "notes": ["A carrier's mass is the harmonic mean over directions.", "The distance to the next band is the least at one k-point, among the states within 0.1 eV of the edge.", "The moments are held in their order, which a real crystal may have lost at 300 K. Another order, even of nearly the same energy, can halve or double a heavy mass.", "Values are capped at 50 mₑ. A heavier mass is only rough, and the interpolation's noise can make it far too light.", "These masses can depend strongly on the U, and with the same U two codes differed by a quarter in one of our tests. Real carriers in such a crystal may hop as small polarons, which are left out.", "Coordinates of k are in the reciprocal axes of the conventional cell.", "The remaining notes are on the crystal's structure and ground state.", "In our tests on five chlorides and bromides, the gap in r²SCAN with a U was up to 1.5 eV too narrow.", "r²SCAN+U+rVV10 can choose the wrong magnetic order, or give one to a crystal that really has none."], "caution": "Some of these results are doubtful; see the notes after them.", "structure": {"cell": {"a": 6.834, "b": 7.881, "c": 11.893, "beta": 124.05}, "sites": [["Sr", "4e", 0.2878, 0.1105, 0.7466], ["Mn", "2a", 0, 0, 0], ["Br", "4e", 0.1347, 0.0288, 0.2549], ["Br", "4e", 0.2187, 0.6925, 0.0566], ["Br", "4e", 0.3862, 0.1714, 0.0583]], "relaxed_in": "r²SCAN+U+rVV10 (U = 1.7 eV on Mn)", "starting_structure": "a calculated one from the Alexandria database"}, "values": {"electron_mass_mₑ": 4.6, "electron_masses_by_direction_mₑ": {"along b": 2.8, "along a": 3.8, "normal to the ab plane": 26}, "electron_density_of_states_mass_mₑ": 3.7, "effective_density_of_conduction_states_at_300_K_per_cm3": 1.8e+20, "conduction_bottom_at": "zone-boundary point k = (0.5, 0, 0)", "distance_to_the_next_conduction_band_of_its_spin_eV": 0.12, "hole_mass_mₑ": 8.5, "hole_masses_by_direction_mₑ": {"at 7° from the normal to the ab plane": 3.3, "at 7° from a": 25, "along b": "over 50"}, "hole_density_of_states_mass_mₑ": 9.3, "effective_density_of_valence_states_at_300_K_per_cm3": 7.2e+20, "valence_top_at": "zone-boundary point k = (0.5, 0, −0.5)", "distance_to_the_next_valence_band_of_its_spin_eV": 0.1}, "ground_state": {"method": "r²SCAN+U+rVV10", "program": "dft", "energy_above_hull_meV_per_atom": 0, "magnetic_order": "antiferromagnetic"}, "notes_on_the_results": {"notes": ["Holes, whose edge lies at the zone-boundary point k = (0.5, 0, −0.5): 3.31 mₑ at 7° from the normal to the ab plane, 24.6 at 7° from a and 97 along b, with a harmonic mean of 8.50. Their density-of-states mass, with all bands and valleys, is 9.34 mₑ. At the edge's own wavevector, the next band of its spin lies 0.39 eV lower. Among the states within 0.1 eV of the edge, that vertical distance falls to about 0.10 eV."], "on_the_method": {"known_error": "We have no test on magnets or on bands as narrow as its electrons' and holes', whose masses depend strongly on the functional and the U, and whose real carriers often hop as small polarons."}}, "run_times": {"this_property": ["r²SCAN+U+rVV10 single point with band energies, 5 runs (18 atoms, 72 k-points, spin-polarised): from 42 s (bands at 1 k-point) to 1.8 min (bands at 320 k-points) on 16 vCPUs (Intel Xeon), summing to 5.9 min.", "BoltzTraP2, band interpolation and Boltzmann transport (18 atoms, 12 bands, 306 irreducible k-points): 7 s on 4 vCPUs (AMD EPYC).", "Together these used 95 vCPU-minutes."]}}